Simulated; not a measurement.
{"formula": "LiSrTeBr", "space_group": "R-3m", "property": "orbital make-up of the electronic states", "method": {"name": "r²SCAN+rVV10, with Löwdin's projections of the states", "program": "our DFT code", "known_error": "In our tests on 61 crystals, our DFT code and VASP agreed within 0.05 eV on a centre and 1 point on a share nine times in ten, but another choice of orbitals often changes a share by 10 to 60% of itself, and typically moves a centre by 0.1 eV, or by 0.3 for an early metal's d and 0.7 for a metal's p."}, "notes": ["Our DFT code projects the states on free atoms' orbitals, made orthogonal by Löwdin's method, and our own script averages over energy, so counts and shares are approximate.", "A shell's centre is the mean energy of the middle 80% of its filled states, over all its element's atoms, and its marks are the means around their 10% and 90% points. Its count includes its share of the bonds, so a formally empty shell has one too.", "Energies are from the valence-band top, and states are counted down to −17 eV. A shell may have gaps between its marks, so its centre is a mean and needn't be a level. Weight in a distant band can pull a mark far out, and the centre too.", "The shares of the highest filled and the lowest empty state are means over any states that are degenerate with them. Those within 0.3 eV can differ, since a flatter band nearby can outweigh that state.", "The rest of the states lies in shells that aren't named, such as most elements' outer s, or in no orbital, as between the atoms. Most metals' empty p shells aren't projected on, so their neighbours' counts and shares take in part of that weight.", "The empty d shell of Sr is projected on for the shares, and not for the counts.", "The d shell of Sr is wide enough to take in part of the neighbours' states, so its weight in the filled states can be too high.", "These states are calculated without spin–orbit coupling, which would split Br 4p and Te 5p.", "The remaining notes are on the crystal's structure and ground state.", "The gap in r²SCAN+rVV10 is typically 20 to 30% too narrow, by our tests.", "With spin–orbit coupling a gap in r²SCAN+rVV10 is usually too narrow, so it needn't be nearer the real one than the gap without."], "values": {"filled_shells": {"Te 5s": {"electrons_per_atom": 1.8, "centre_eV": -9.56, "lower_mark_eV": -9.7, "upper_mark_eV": -9.5}, "Te 5p": {"electrons_per_atom": 5.4, "centre_eV": -1.08, "lower_mark_eV": -2.1, "upper_mark_eV": -0.4}, "Br 4p": {"electrons_per_atom": 5.7, "centre_eV": -2.76, "lower_mark_eV": -3.4, "upper_mark_eV": -2.0}}, "shares_within_0.3_eV_of_the_valence_band_top_percent": {"Te 5p": 88, "Sr 4d": 8, "Br 4p": 3, "the rest": 2}, "shares_within_0.3_eV_of_the_conduction_band_bottom_percent": {"Sr 4d": 72, "Br 4p": 3, "Te 5p": 2, "Te 5s": 1, "the rest": 23}, "shares_of_the_highest_filled_state_percent": {"Te 5p": 89, "Sr 4d": 7, "Br 4p": 4, "the rest": 1}, "shares_of_the_lowest_empty_state_percent": {"Sr 4d": 72, "Br 4p": 2, "Te 5p": 2, "Te 5s": 1, "the rest": 23}}, "structure": {"cell": {"a": 4.65, "c": 39.776}, "sites": [["Li", "6c", 0, 0, 0.1904], ["Sr", "6c", 0, 0, 0.4037], ["Te", "6c", 0, 0, 0.12], ["Br", "6c", 0, 0, 0.2995]], "relaxed_in": "r²SCAN+rVV10", "starting_structure": "a calculated one from the Alexandria database"}, "ground_state": {"method": "r²SCAN+rVV10", "program": "our DFT code", "energy_above_hull_meV_per_atom": 50, "magnetic_order": "none"}, "run_times": {"this_property": ["Our DFT code, r²SCAN+rVV10 single point with density of states, 2 runs (8 atoms, 6×6×6 k-mesh, 14×14×14 k-mesh for the density of states): 30 to 42 s each on 16 vCPUs (Intel Xeon).", "Of these, the runs added for the analysis of the shells (methods run: r²SCAN+rVV10) used 8.0 vCPU-minutes.", "Of these, the runs added for the analysis of the band edges (methods run: r²SCAN+rVV10) used 11 vCPU-minutes.", "A calculation may also rest on runs that weren't added for it."]}}